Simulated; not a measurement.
{"formula": "Ce3NdY2N6", "space_group": "C2/m", "property": "relaxed structure and formation energy", "method": {"name": "r²SCAN", "program": "our DFT code", "known_error": "On compounds of trivalent lanthanides with 4f in the core in our tests, it missed measured volumes by 1.5% and five formation enthalpies by 0.1 eV per atom on average. Its competing phases and elements may have used any of our builds. Put on one zero, their energies agreed within 0.13 meV per atom in nine of ten, but about one magnetic run in fifty ended in another state."}, "notes": ["A learned potential took the relaxation's first steps, and DFT finished it. No distortion of lower symmetry was looked for, except any that an order of spins or orbitals brings, so the crystal may be unstable against one.", "The hull is built from a list of measured and predicted phases of these elements, in the same method. Most of those were relaxed by a learned potential and then loosely by DFT, which in a few left the potential's cell as it was.", "The states at the Fermi level are averaged over about 0.1 eV.", "A label such as Ce1 counts that element's sites, in the structure's order.", "Our list of phases has no other structure of this formula, so none was compared.", "Nd is calculated as trivalent, with its 4f electrons held in the core, so their moment and levels are left out. Its PAW file is pslibrary's, regenerated with an added f projector that was set by agreement with VASP.", "Holding 4f in the core leaves false steps in formation energy from one lanthanide to the next. The energy above the hull mostly cancels these steps. r²SCAN leaves the 4f electron of trivalent Ce at the Fermi level, which can make an insulator a metal. A partly filled 4f shell has several states in r²SCAN, and a calculation can end in one that is up to 0.1 eV per atom above the lowest. A frozen 4f shell overstates the lanthanides' contraction.", "r²SCAN can give a metal moments that are too large, or that the real one lacks, and can choose the wrong order.", "The moment on Ce is the spin alone, without the orbital moment, which opposes the spin and is usually larger."], "caution": "Some of these results are doubtful; see the notes after them.", "values": {"formation_energy_eV_per_atom": -1.758, "energy_above_hull_meV_per_atom": 16, "band_gap_eV": 0.0, "states_at_fermi_level_per_eV_per_atom": 0.52, "unenhanced_sommerfeld_coefficient_mJ_per_K2_per_mol_of_atoms": 1.23, "density_g_per_cm3": 7.19, "volume_Å3_per_atom": 15.9, "magnetic_order_without_the_4f_moments_of_Nd": "antiferromagnetic", "kind_of_order_is_decided_in_this_method": false, "net_moment_without_the_4f_moments_of_Nd_μB_per_formula_unit": 0.0, "dimensions_of_bonding": 3, "is_polar": false, "nearest_neighbours_Å": {"Ce–N": 2.46, "Y–N": 2.49, "Nd–N": 2.56}, "neighbours": {"Ce1": "6 N (2 at 2.47 and 4 at 2.54 Å), 6 Ce (2 at 3.55 and 4 at 3.56 Å), 4 Y at 3.56 Å and 2 Nd at 3.56 Å [CeN₆ octahedron]", "Ce2": "6 N (2 at 2.46, 2 at 2.54 and 2 at 2.55 Å), 6 Ce (3 at 3.55 and 3 at 3.56 Å), 4 Y at 3.56 Å and 2 Nd at 3.56 Å [CeN₆ octahedron]", "Nd": "6 N (2 at 2.56 and 4 at 2.57 Å), 6 Y (4 at 3.55 and 2 at 3.56 Å) and 6 Ce at 3.56 Å [NdN₆ octahedron]", "Y": "6 N at 2.49 Å, 3 Y (1 at 3.55 and 2 at 3.56 Å), 3 Nd (2 at 3.55 and 1 at 3.56 Å) and 6 Ce at 3.56 Å [YN₆ octahedron]", "N1": "3 Ce (1 at 2.47 and 2 at 2.55 Å), 2 Y at 2.49 Å and 1 Nd at 2.56 Å", "N2": "3 Ce (1 at 2.46 and 2 at 2.54 Å), 2 Y at 2.49 Å and 1 Nd at 2.57 Å"}, "lowest_mixture_of_other_formulas": [{"formula": "YN", "space_group": "Fm-3m", "share_of_atoms": 0.333, "formation_energy_eV_per_atom": -1.959, "structure_is_from": "the Materials Project"}, {"formula": "CeNdN2", "space_group": "R-3m", "share_of_atoms": 0.333, "formation_energy_eV_per_atom": -1.664, "structure_is_from": "the Materials Project"}, {"formula": "CeN", "space_group": "Fm-3m", "share_of_atoms": 0.333, "formation_energy_eV_per_atom": -1.7, "structure_is_from": "the Materials Project"}], "energy_above_that_mixture_meV_per_atom": 16}, "structure": {"cell": {"a": 6.158, "b": 10.665, "c": 6.161, "beta": 109.44}, "sites": [["Ce", "2a", 0, 0, 0], ["Ce", "4g", 0, 0.333, 0], ["Nd", "2d", 0, 0.5, 0.5], ["Y", "4h", 0, 0.1665, 0.5], ["N", "4i", 0.2395, 0, 0.749], ["N", "8j", 0.2448, 0.1716, 0.2493]], "relaxed_in": "r²SCAN", "before_relaxation": {"source": "a calculated one from the Alexandria database", "space_group": "C2/m", "cell": {"a": 6.157, "b": 10.662, "c": 6.142, "beta": 109.52}, "sites": [["Ce", "2a", 0, 0, 0], ["Ce", "4g", 0, 0.3332, 0], ["Nd", "2d", 0, 0.5, 0.5], ["Y", "4h", 0, 0.1667, 0.5], ["N", "4i", 0.2415, 0, 0.7539], ["N", "8j", 0.2434, 0.1715, 0.2447]]}}, "notes_on_the_results": {"notes": ["Through its 6 N, each Ce shares edges with 6 Ce, 2 Nd and 4 Y, and corners with 2 Nd and 4 Y. Through its 6 N, Nd shares edges with 6 Ce and 6 Y, and corners with 6 Ce. Through its 6 N, Y shares edges with 6 Ce, 3 Nd and 3 Y, and corners with 6 Ce.", "The formation energy is relative to fcc Ce, double hcp Nd, hcp Y (ferromagnetic in r²SCAN, unlike the real metal; the moments lower that metal by about 40 meV per Y atom) and N₂ molecules.", "The magnetic order is undecided, since the lowest states are too close to rank with confidence."]}, "run_times": {"relaxation_and_ground_state": ["The learned potential PET-OMat, first guess at the structure, which DFT may not use (12 atoms): 9 s on 4 vCPUs (AMD EPYC).", "Our DFT code, r²SCAN single point, 2 runs (12 atoms): 17 s (192 k-points, light settings) and 35 s (60 k-points, spin-polarised) on 4 vCPUs (Intel Xeon).", "Our DFT code, r²SCAN single point, 20 runs (spin-polarised): from 12 s (12 atoms, 240 k-points, light settings) to 2.2 min (48 atoms, 60 k-points, light settings) on 16 vCPUs, summing to 12 min.", "Our DFT code, r²SCAN relaxation (12 atoms, 6×6×6 k-mesh, spin-polarised, 6 steps): 47 s on 16 vCPUs (Intel Xeon).", "Our DFT code, r²SCAN single point with band energies (24 atoms, 256 k-points, bands at 192 k-points, spin-polarised): 91 s on 16 vCPUs (Intel Xeon).", "Together these used 3.9 vCPU-hours."]}}